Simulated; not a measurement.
{"formula": "Ca5Al6O14", "space_group": "Cmc2_1", "property": "effective masses", "method": {"name": "r²SCAN without spin–orbit coupling or phonons, as the bare bands' conductivity masses, averaged over each edge's carriers at 300 K", "program": "The DFT code and BoltzTraP2 26.3.1"}, "notes": ["A carrier's mass is the harmonic mean over directions.", "The distance to the next band is the least at one k-point, among the states within 0.1 eV of the edge.", "Coordinates of k are in the reciprocal axes of the conventional cell.", "The remaining notes are on the crystal's structure and ground state.", "The gap in r²SCAN is typically 20 to 30% too narrow, by our tests."], "caution": "Some of these results are doubtful; see the notes after them.", "structure": {"cell": {"a": 11.264, "b": 10.977, "c": 10.283}, "sites": [["Ca", "4a", 0, 0.0245, 0], ["Ca", "8b", 0.1416, 0.3182, 0.0423], ["Ca", "8b", 0.1586, 0.3936, 0.4917], ["Al", "4a", 0, 0.201, 0.3019], ["Al", "4a", 0, 0.4988, 0.7785], ["Al", "8b", 0.1435, 0.1459, 0.7325], ["Al", "8b", 0.2442, 0.0985, 0.2657], ["O", "4a", 0, 0.1272, 0.6737], ["O", "4a", 0, 0.1987, 0.1329], ["O", "4a", 0, 0.3544, 0.3528], ["O", "4a", 0, 0.4929, 0.1093], ["O", "8b", 0.1271, 0.4358, 0.8562], ["O", "8b", 0.1263, 0.1317, 0.3703], ["O", "8b", 0.1593, 0.1488, 0.9015], ["O", "8b", 0.2152, 0.2767, 0.6656], ["O", "8b", 0.2261, 0.0249, 0.6566]], "relaxed_in": "r²SCAN", "starting_structure": "a measured one from the Crystallography Open Database"}, "values": {"electron_mass_mₑ": 0.46, "electron_masses_by_direction_mₑ": {"along b": 0.44, "along a": 0.45, "along c": 0.48}, "electron_density_of_states_mass_mₑ": 0.45, "effective_density_of_conduction_states_at_300_K_per_cm3": 7.6e+18, "conduction_bottom_at": "Γ", "distance_to_the_next_conduction_band_eV": 1.32, "hole_mass_mₑ": 16, "hole_masses_by_direction_mₑ": {"along b": 9.4, "along c": 16, "along a": 46}, "hole_density_of_states_mass_mₑ": 15, "effective_density_of_valence_states_at_300_K_per_cm3": 1.4e+21, "valence_top_at": "zone-boundary point k = (1, 0, 0)", "distance_to_the_next_valence_band_eV": 0.0}, "ground_state": {"method": "r²SCAN", "program": "dft", "energy_above_hull_meV_per_atom": 0, "magnetic_order": "none"}, "notes_on_the_results": {"notes": ["The valence band comes within 0.02 eV of its top at Γ too.", "A check of the slopes at some points suggests that the interpolation makes the holes about 9% too heavy."], "on_the_method": {"known_error": "We have no test on bands as narrow as its holes', whose masses depend strongly on the functional, and whose real carriers often hop as small polarons, while in our tests the electrons' masses of 12 semiconductors were 8% off HSE06's."}}, "run_times": {"this_property": ["r²SCAN single point with band energies, 5 runs (50 atoms, 16 k-points): from 25 s (bands at 24 k-points) to 8.8 min (bands at 320 k-points) on 16 vCPUs, summing to 15 min.", "r²SCAN single point with band energies (50 atoms, 16 k-points, bands at 1 k-point): 72 s on 4 vCPUs (AMD EPYC).", "BoltzTraP2, band interpolation and Boltzmann transport (50 atoms, 13 bands, 170 irreducible k-points): 4 s on 4 vCPUs (AMD EPYC).", "Together these used 4.2 vCPU-hours."]}}